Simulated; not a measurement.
{"formula": "K2TiSnO4", "space_group": "Pmmn", "property": "Mössbauer parameters", "of": {"nucleus": "119Sn"}, "method": {"name": "r²SCAN", "program": "dft", "known_error": "In our tests its isomer shifts missed 27 measured ones by 0.12 mm/s on average, and its splittings were typically a quarter off, and too large for tin(II)."}, "notes": ["The parameters are for atoms at rest. Velocities are for the γ ray of 23.87 keV. The splitting has the sign of eQVzz, for the excited level's tabulated quadrupole moment Q of −132 mb (Stone, IAEA, INDC(NDS)-0833, 2021).", "The isomer shift is against CaSnO₃ or SnO₂, from the density at the nucleus by a straight line that is fitted to the measured shifts of 27 sites. How well it ranks similar crystals hasn't been tested.", "Spin–orbit coupling is left out, which can move the gradients at and beside Sn. In our tests it moved some heavy elements' by next to nothing, and Bi's in Bi₂Se₃ by over half.", "The remaining notes are on the crystal's structure and ground state.", "The gap in r²SCAN is typically 20 to 30% too narrow, by our tests."], "structure": {"origin_choice": 2, "cell": {"a": 5.865, "b": 7.889, "c": 6.126}, "sites": [["K", "4e", 0.25, 0.5131, 0.2407], ["Ti", "2a", 0.25, 0.25, 0.6462], ["Sn", "2b", 0.25, 0.75, 0.7705], ["O", "4e", 0.25, 0.0555, 0.7976], ["O", "4f", 0.5028, 0.25, 0.4662]], "relaxed_in": "r²SCAN", "starting_structure": "a calculated one from the Alexandria database"}, "values": {"sites": {"Sn": {"isomer_shift_mm_per_s": 2.69, "quadrupole_splitting_mm_per_s": 2.32, "Vzz_1e21_V_per_m2": -27.2, "asymmetry": 0.41, "Vzz_axis": "along c"}}}, "ground_state": {"method": "r²SCAN", "program": "dft", "energy_above_hull_meV_per_atom": 52, "magnetic_order": "none"}, "notes_on_the_results": {"notes": ["By Löwdin's projections, Sn's valence shell holds 1.54 s and 1.60 p electrons, of which the p orbital along the axis of Vzz holds 0.73 electrons, and the two across it 0.43 each on average. These counts move charge from anions to cations, so they compare only between sites with like neighbours, and to about 0.03 electron. In our tests such counts followed large changes of a gradient, but not always those of about 10%. In a few test crystals an s electron was worth about +3.6 mm/s of shift, and a p electron −0.4."]}, "run_times": {"this_property": ["r²SCAN single point with electric field gradients (16 atoms, 144 k-points): 12 s on 4 vCPUs (AMD EPYC).", "r²SCAN single point (16 atoms, 144 k-points): 13 s on 4 vCPUs (AMD EPYC).", "Together these used 1.7 vCPU-minutes."]}}